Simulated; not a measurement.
{"fragment": "MoBr4", "formula": "MoBr4", "covered_by": "Br*, 8 in the cell, or 6.5 a nm²", "face": "tetragonal MoSi₂(112)", "about": "Part of a network of reactions for the thermal atomic layer deposition of MoSi2 on itself. The slab was cut from the crystal at rev-vdW-DF2's lattice (a = 3.215, c = 7.867 Å), and is 8.3 Å thick, with its lowest 57% of atoms held and Si outermost. In rev-vdW-DF2 it had the lowest surface energy of 19 endings of 9 low-index faces that aren't polar, each in its smallest cell, at chemical potentials midway between those of the film's equilibria with its two neighbouring solids. In rev-vdW-DF2's tests of this slab with Cl, CO and an adatom, a finer k-mesh than the energies' moved an energy of adsorption by up to 0.02 eV (1.8%), a wider cell (where the site was the same) by 0.03 eV (2.3%), and more held layers by 0.09 eV (7.4%), where the percentages are of those energies' mean size. Its outer atoms shift off their symmetric places, in patterns that lie within 0.02 eV a cell of one another. The film is taken to be this form of the crystal, though it may grow in another, or be amorphous.", "method": "Plane-wave PAW DFT in our DFT code. rev-vdW-DF2 made the structures and vibrations, from starts that learned potentials proposed, and r²SCAN+rVV10, optB88-vdW and RPBE are single points on those structures. optB88-vdW is close kin to rev-vdW-DF2, so their agreement shows little. RPBE has no dispersion, so it binds large fragments too weakly, to the slab and to each other. A star marks what is adsorbed. Energies are electronic, with no zero-point energy unless they say so. PET-MAD ran with D3 dispersion. The slab is Mo24Si60, with its lowest 48 atoms held, in a cell of 1.24 nm² by 30 Å, with a dipole correction. Its k-mesh is 2×2 shifted for structures and 3×3 for energies, which are extrapolated from a Gaussian smearing of 0.2 eV. Each energy had a search for lower electronic states. rev-vdW-DF2's also tested for a magnet, and the other methods have spin only where it found one. In a bond or a structure the slab's atoms are marked (s) and the layer's (l), and z is from the slab's highest atom under the layer alone. Atoms count as bonded within 1.22 times the sum of their covalent radii plus 0.1 Å, and hollows of different stacking aren't told apart. Wavenumbers are with the slab held still, so by the reduced mass the stretch of a bond to one of its atoms is too low, by up to about half where that atom is much the lighter. The layer is held still too, so the stretch of a heavy atom's bond to one of its light atoms can be several times too low. The layer's copies are spectators, and whatever the equation names is added to them. Every structure has that same count, which stay whole on the slab but are arranged anew, and its energy is taken against the layer alone, as its own search arranged it, which needn't be the lowest way. What is added can squeeze the spectators into the rest of a small cell, which can cost more than on a wide face at this coverage. Only a metal atom that is added, bare or in a complex, may bond to spectators, and not if one of its ligands is their like. Any other bond to one counts as another species, and so as another step. Whether such a layer would form, or last at a process's temperature, isn't tested here.", "the_layer_alone_in_rev-vdW-DF2": {"copies_by_their_bonds": {"Br to 1 Si": 6, "Br to 1 Mo and 1 Si": 2}, "it_rebuilds_the_face": "It moves atoms of the slab by up to about 0.9 Å."}, "known_errors": ["Against 9 binding energies of H, O and small molecules on Ru, Rh and Ir, derived from measurements, the mean absolute error was 0.33 eV (29% of the mean size) in rev-vdW-DF2, 0.49 (43%) in r²SCAN+rVV10, 0.33 (29%) in optB88-vdW and 0.29 (25%) in RPBE. In rev-vdW-DF2, all of them were too strong. RPBE's error is mostly that of NH₃ and two alkanes, which it binds too weakly or not at all. In rev-vdW-DF2, 7 differences between them of over 0.2 eV (0.61 on average) were 25% off, and 100% had the right sign. So rev-vdW-DF2 missed our pass mark (0.2 eV and 25%, with differences under 50% off and 85% right in sign). Trends between faces are barely tested. No measured case had a halogen, a precursor or a large ligand, or was on Mo or a compound.", "In all 26 whole reactions that were checked against tabulated enthalpies (of metal halides, carbonyls and RuO₄), all four methods put the way from the gaseous precursor to the film too far uphill, by a mean 1.6 to 1.9 eV a molecule (47% to 57% of the mean size). Their spread doesn't show this error, and how it's shared among the steps is unknown.", "That check is of clean faces. Among spectators only two values were checked, water's binding among O on Ru and CO's barrier to burning among O on Rh (with 0.44 of a layer, against the measured 0.5), and the mean absolute error was 0.18 eV (20% of the mean size) in rev-vdW-DF2, 0.33 (37%) in r²SCAN+rVV10, 0.18 (21%) in optB88-vdW and 0.27 (30%) in RPBE. These are too few for a pass.", "A lower arrangement may exist. A fragment that is no step's reactant has seldom had such a start.", "Of 161 random states and tops on covered faces, a search twice as long from another seed found one lower by over 0.1 eV for 29 (18%), by 1.12 eV at most, and only a higher one for 25. It found one for 1 of the 2 that had none.", "In 14 random cases with no spin in the narrower cells, VASP's r²SCAN+rVV10 gave the saddles' heights over their two ends within 0.008 eV of this program's on average (1.0% of their mean size), and 0.04 eV at worst."], "search": "The learned potential PET-MAD relaxed 112 starts, and then 64 changes to the lowest. The starts brought the free molecule down onto the layer or into a hole in it, or took its poses from the clean face, so a lower form may lie behind a barrier. Some were set aside, as it bonded to a spectator (38 starts); one of the slab's atoms left its site (5 starts); a spectator rose out of contact with the slab (5 starts). Another learned potential relaxed the lowest again. DFT relaxed 5 of the proposed structures.", "reaction": "MoBr4(g) → MoBr4*", "its_energy_eV": {"covered": {"rev-vdW-DF2": -0.48, "r²SCAN+rVV10": -0.54, "optB88-vdW": -0.66, "RPBE": 0.26, "range": "0.92 eV, 190% of their mean size (0.18 eV without RPBE)", "signs": "differ, but only by RPBE's"}, "clean": {"rev-vdW-DF2": -2.99, "r²SCAN+rVV10": -3.01, "optB88-vdW": -2.96, "RPBE": -1.37}}, "rise_from_the_clean_face_eV": {"rev-vdW-DF2": 2.51, "r²SCAN+rVV10": 2.48, "optB88-vdW": 2.3, "RPBE": 1.63, "range": "0.88 eV, 39% of their mean size (0.21 eV without RPBE)", "signs": "agree"}, "entrance": {"about": "A rough estimate of what it costs to get through the layer. PET-MAD pressed the molecule through the layer onto the slab and lifted it off in several ways, and DFT relaxed only the highest point of the lowest one or two, with the height of its centre held and springs that keep its bonds from stretching far, which can raise it. A point whose layer then moved by over 0.8 Å is passed over, so the easiest way in may be lower. It lay 2.7 Å from the slab. That is no saddle, it includes any rearranging of the layer, and the factor has no entropy. In rev-vdW-DF2 it takes 0.5 eV/Å to hold it there, so it's on a steep slope, and the top lies elsewhere.", "above_the_free_molecule_eV": {"rev-vdW-DF2": 1.76, "r²SCAN+rVV10": 1.83, "optB88-vdW": 1.7, "RPBE": 4.33, "range": "2.63 eV, 109% of their mean size (0.13 eV without RPBE)", "signs": "agree"}, "°C": [200, 300, 400], "log10_Boltzmann_factor": {"rev-vdW-DF2": [-18.7, -15.5, -13.2], "r²SCAN+rVV10": [-19.4, -16.1, -13.7], "optB88-vdW": [-18.1, -15.0, -12.7], "RPBE": [-46.1, -38.1, -32.4], "range": [28.0, 23.1, 19.7], "range_without_RPBE": [1.3, 1.1, 1.0]}}, "in_rev-vdW-DF2": {"bonded": "it lies clear of the slab", "bonded_on_the_clean_face": "Mo to 1 Mo and 2 Si; Br to 1 Si (×4)", "bonds_to_the_slab_Å": "none, and the nearest contact is 5.10 Å", "own_bonds_Å": {"Mo1–Br2": 2.38, "Mo1–Br3": 2.38, "Mo1–Br4": 2.38, "Mo1–Br5": 2.38}, "bader_charge_e": 0.05, "bader_charges_e": {"Mo1": 1.45, "Br2": -0.34, "Br3": -0.35, "Br4": -0.35, "Br5": -0.35}, "work_function_eV": {"the_layer_alone": 5.46, "with_it": 5.3}, "moment_of_the_cell_μB": 1.95, "wavenumbers_cm-1": "7 11 18 21 24 27 59 61 65 66 66 224 307 308 312", "to_the_nearest_spectators_Å": ["Br4–Br(l) 3.69", "Br3–Br(l) 3.75", "Br2–Br(l) 3.89"], "structure_Å": "Mo1 0.00 0.00 5.34; Br2 -0.11 2.12 4.26; Br3 1.95 -1.17 4.63; Br4 -1.94 -1.27 4.76; Br5 0.06 0.32 7.70; Br(l) -2.37 -1.32 1.09; Br(l) 0.86 -0.08 1.22; Br(l) 0.38 5.39 2.20"}, "notes": ["MoBr4* is bound differently on the clean face (Mo to 1 Mo and 2 Si; Br to 1 Si (×4)), so the two faces' values are of unlike states."], "doubts": ["Some of these results are doubtful; see the notes after them."], "notes_on_the_results": {"doubts": ["MoBr4*, with the layer, moves an atom of the slab by about 0.9 Å, so it doesn't simply lie on the face as that was cut.", "On PET-MAD 24 of 112 starts of MoBr4* on the clean face broke up, so it may split as it lands. Its state is only the lowest that stayed whole."]}, "run_times": ["a search for a fragment's layers with the learned potential PET-MAD (102 atoms): 2,178 s on 16 vCPUs (AMD EPYC).", "anneals by molecular dynamics, and relaxations with a learned potential, and not DFT (92 atoms): 84 s on one shared H100.", "relaxations with a learned potential, and not DFT, 2 runs (92 to 97 atoms): 2 to 4 s each on one shared H100.", "rev-vdW-DF2 relaxation of a slab in our DFT code, 9 runs (92 to 97 atoms): 58 to 446 s each on 16 vCPUs (AMD EPYC, Intel Xeon).", "rev-vdW-DF2 single point on a slab in our DFT code, with a search for lower electronic states, 6 runs (92 to 97 atoms): 25 to 732 s each on 16 vCPUs (AMD EPYC, Intel Xeon).", "a search for a fragment's poses with the learned potential PET-MAD (89 atoms): 1,270 s on 16 vCPUs (AMD EPYC).", "a search for a fragment's poses among spectators with the learned potential PET-MAD (97 atoms): 717 s on 16 vCPUs (Intel Xeon).", "r²SCAN+rVV10 single point on a slab in our DFT code, with a search for lower electronic states, 4 runs (92 to 97 atoms): 128 to 2,085 s each on 16 vCPUs (AMD EPYC, Intel Xeon).", "optB88-vdW single point on a slab in our DFT code, with a search for lower electronic states, 4 runs (92 to 97 atoms): 49 to 512 s each on 16 vCPUs (AMD EPYC, Intel Xeon).", "RPBE single point on a slab in our DFT code, with a search for lower electronic states, 4 runs (92 to 97 atoms): 37 to 263 s each on 16 vCPUs (AMD EPYC, Intel Xeon).", "rev-vdW-DF2 force constants of an adsorbate by finite differences in our DFT code (97 atoms): 779 s on 16 vCPUs (AMD EPYC).", "rev-vdW-DF2 relaxation with a molecule's height held in our DFT code, with the learned potential PET-MAD choosing the steps (97 atoms): 162 s on 16 vCPUs (AMD EPYC)."]}